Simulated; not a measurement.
{"formula": "LaInAl", "space_group": "P-6m2", "property": "electric field gradients and quadrupole couplings", "method": {"name": "r²SCAN", "program": "dft", "known_error": "In our tests on 74 crystals, 83 quadrupole couplings of various elements lay typically 10% from the measured ones, and within 25% four times in five, though small ones can be far off."}, "notes": ["The gradients are for atoms at rest. Vzz is the tensor's principal value of largest size. A coupling is the size of eQVzz/h, for the isotope's tabulated quadrupole moment Q (Stone, IAEA, INDC(NDS)-0833, 2021).", "Spin–orbit coupling is left out, which can move the gradients at and beside In. In our tests it moved some heavy elements' by next to nothing, and Bi's in Bi₂Se₃ by over half."], "caution": "Some of these results are doubtful; see the notes after them.", "structure": {"cell": {"a": 4.597, "c": 4.516}, "sites": [["La", "1a", 0, 0, 0], ["In", "1d", "1/3", "2/3", 0.5], ["Al", "1f", "2/3", "1/3", 0.5]], "relaxed_in": "r²SCAN", "starting_structure": "a calculated one from the Alexandria database"}, "values": {"sites": {"La": {"Vzz_1e21_V_per_m2": 2.26, "asymmetry": 0.0, "isotope": "139La", "quadrupole_coupling_size_MHz": 11.3, "highest_NQR_line_MHz": 2.42}, "In": {"Vzz_1e21_V_per_m2": 2.02, "asymmetry": 0.0, "isotope": "115In", "quadrupole_coupling_size_MHz": 37.7, "highest_NQR_line_MHz": 6.28}, "Al": {"Vzz_1e21_V_per_m2": 0.21, "asymmetry": 0.0, "Vzz_axis": "along c", "isotope": "27Al", "quadrupole_coupling_size_MHz": 0.73, "highest_NQR_line_MHz": 0.219}}}, "ground_state": {"method": "r²SCAN", "program": "dft", "energy_above_hull_meV_per_atom": 18, "magnetic_order": "none"}, "notes_on_the_results": {"notes": ["By Löwdin's projections, Al's p orbital along the axis of Vzz holds 0.84 electrons, and the two across it 0.74 each on average. These counts move charge from anions to cations, so they compare only between sites with like neighbours, and to about 0.03 electron. In our tests an imbalance of under 0.2 electron followed the gradient poorly.", "At La and In, a coarser mesh of k-points may change the gradient by up to a quarter, or by 0.04 × 10²¹ V/m² where it is small.", "The remaining notes are on the crystal's structure and ground state.", "The crystal's relaxation moved far from the starting structure."]}, "run_times": {"this_property": ["r²SCAN single point with electric field gradients (3 atoms, 14,400 k-points): 18 s on 16 vCPUs (Intel Xeon).", "r²SCAN single point with electric field gradients (3 atoms, 18×18×18 k-mesh): 27 s on 4 vCPUs (Intel Xeon).", "r²SCAN single point (3 atoms, 15×15×15 k-mesh): 29 s on 4 vCPUs (Intel Xeon).", "Together these used 8.5 vCPU-minutes."]}}